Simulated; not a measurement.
{"formula": "Nb3AsN", "space_group": "Cmcm", "property": "orbital make-up of the electronic states", "method": {"name": "r²SCAN, with Löwdin's projections of the states", "program": "our DFT code", "known_error": "In our tests on 61 crystals, our DFT code and VASP agreed within 0.05 eV on a centre and 1 point on a share nine times in ten, but another choice of orbitals often changes a share by 10 to 60% of itself, and typically moves a centre by 0.1 eV, or by 0.3 for an early metal's d and 0.7 for a metal's p."}, "notes": ["Our DFT code projects the states on free atoms' orbitals, made orthogonal by Löwdin's method, and our own script averages over energy, so counts and shares are approximate.", "A shell's centre is the mean energy of the middle 80% of its filled states, over all its element's atoms, and its marks are the means around their 10% and 90% points. Its count includes its share of the bonds, so a formally empty shell has one too.", "What a shell has below the lowest energy that is counted, as in the 2s bands of N, O and F, is left out, so its count can be short.", "Energies are from the Fermi level, and states are counted down to −12 eV, or −17 for As 4s. A shell may have gaps between its marks, so its centre is a mean and needn't be a level. Weight in a distant band can pull a mark far out, and the centre too.", "Densities of states are of both spins, and are converged to about 5%, except beside narrow peaks and in dips. Those at the Fermi level are averaged over about 0.1 eV, so beside a steep edge they take in its tail.", "The rest of the states lies in shells that aren't named, such as most elements' outer s, or in no orbital, as between the atoms. Most metals' empty p shells aren't projected on, so their neighbours' counts and shares take in part of that weight."], "structure": {"cell": {"a": 3.364, "b": 10.716, "c": 8.077}, "sites": [["Nb", "4c", 0, 0.054, 0.25], ["Nb", "8f", 0, 0.3704, 0.0501], ["As", "4c", 0, 0.746, 0.25], ["N", "4a", 0, 0, 0]], "relaxed_in": "r²SCAN", "starting_structure": "a calculated one from the Open Quantum Materials Database"}, "values": {"filled_shells": {"Nb 4d": {"electrons_per_atom": 4.0, "centre_eV": -3.07, "lower_mark_eV": -6.6, "upper_mark_eV": -0.6}, "As 4s": {"electrons_per_atom": 1.4, "centre_eV": -12.8, "lower_mark_eV": -13.3, "upper_mark_eV": -9.7}, "As 4p": {"electrons_per_atom": 3.5, "centre_eV": -4.98, "lower_mark_eV": -6.7, "upper_mark_eV": -2.6}, "N 2p": {"electrons_per_atom": 4.0, "centre_eV": -6.27, "lower_mark_eV": -7.4, "upper_mark_eV": -4.1}}, "states_at_the_fermi_level_per_eV_per_atom": 0.5, "mean_states_per_eV_per_atom_in_ranges_from_the_fermi_level": {"−1.5 to 0 eV": 0.46, "−0.3 to 0 eV": 0.5, "0 to 0.3 eV": 0.6, "0 to 1.5 eV": 0.73}, "shares_at_the_fermi_level_percent": {"Nb 4d": 86, "As 4p": 5, "N 2p": 4, "As 4s": 1, "the rest": 5}, "states_at_the_fermi_level_per_eV_per_atom_of_its_element": {"Nb 4d": 0.71, "As 4s": 0.023, "As 4p": 0.12, "N 2p": 0.094}}, "ground_state": {"method": "r²SCAN", "program": "our DFT code", "energy_above_hull_meV_per_atom": 90, "magnetic_order": "none"}, "notes_on_the_results": {"notes": ["Within 1.5 eV of the Fermi level the density of states, per eV and atom and averaged over about 0.1 eV, is highest (0.89) at +1.35 eV. Within 1.5 eV of the Fermi level it is lowest (0.32) at −1.20 eV."]}, "run_times": {"this_property": ["Our DFT code, r²SCAN single point with density of states (10 atoms, 605 k-points, 3,200-point k-mesh for the density of states): 22 s on 16 vCPUs (AMD EPYC)."]}}